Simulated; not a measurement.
{"film": "amorphous Ga₂O₃", "defect": "none", "method": "Plane-wave PAW DFT in VASP 6.6.1, with the potentials In_d, Ga_d_GW, Zn, O and H, at 450 eV, in a periodic amorphous cell of about 72 metal atoms, made self-consistent at the one k-point (¼, ¼, ¼). Each run begins with a rough one in PBEsol, which in a charged cell gives a BRMIX warning, as it starts from neutral atoms. Every run is a single point at a structure that r²SCAN relaxed in our DFT code, in a cell that a learned potential had quenched. r²SCAN and LAK are meta-GGAs, and HSE06 is a screened hybrid. A quadrupole coupling, as NMR sees it, is C_Q = eQV_zz/h, where V_zz is the largest principal value in size of the electric field gradient at the nucleus, with the atoms at rest and no spin. η is that tensor's asymmetry, from 0 to 1, and near 1 the sign of C_Q means little. Q is 2.85783 for ²H, −25.58 for ¹⁷O, 772 for ¹¹⁵In, 107 for ⁷¹Ga and 122 for ⁶⁷Zn, in mb (Pyykkö, Mol. Phys. 116, 1328, 2018), the last good to 8%. The cores are frozen, so their polarisation is left out. Semicore r²SCAN frees the s and p shells under the metals' d shells, with their _sv_GW potentials at 520 eV. In, Ga and Zn count as bonded to O within 2.65, 2.35 and 2.5 Å, and to H within 2.45, 2.2 and 2.25, and H to O within 1.3.", "film's_making": "The film is modelled by 8 cubic, periodic and stoichiometric cells of 180 atoms, with no surface and no hydrogen of their own. A learned potential cooled each from a melt, at 10 K/ps from 1,900 to 700 K, at no pressure. r²SCAN relaxed the cells to zero pressure, though a cube keeps a shear stress of about 1 GPa, and aged them: it put a vacancy (neutral, and +2) or a proton at each O, or a hydride beside each metal atom, relaxed, undid that and relaxed again, and kept any form that was over 0.04 eV lower with no O–O or metal–metal bond. A wider search can still find lower ones. A sputtered or ALD film isn't made so, and its structure may differ.", "known_errors": "Against PySCF's r²SCAN with all electrons in 11 small molecules, the gradients at In, Ga and Zn were on average 10 to 12% too small with the usual potentials, and 2 to 4% with semicore ones, which free the next s and p shells. With either they were about 4% too small at O, and 3% too large at H. In four cells of amorphous InGaZnO₄, semicore potentials raised In's by 10%, Ga's by 9% and Zn's by 4%. No value here is corrected for that. In five defects' cells with the usual potentials, a cutoff of 600 eV or four k-points moved an element's in r²SCAN by under 1% on average. No larger cell was tried, and no second code has repeated a film.", "lab_check": "Against seven measured couplings of Zn, Ga and O in crystalline oxides and hydroxides, r²SCAN's median miss was 20%, which misses our bar of 15%, LAK's 20% and HSE06's 18%. r²SCAN's were 20 to 26% too small at three Ga, 43% at the one Zn, and up to 17% too large at three O. With semicore potentials, which we tried afterwards, its median miss was 18%. We found none at In or H, or in a film.", "series": "Quadrupole couplings: perfect cells of amorphous Ga₂O₃", "cell": {"name": "cell 2", "atoms": "Ga72 O108", "side_Å": 12.88, "film's_density_g/cm³": 5.26}, "⁷¹Ga": {"columns": "the atom (and its neighbours), its shortest and longest bonds in Å, C_Q in MHz in r²SCAN, LAK, HSE06 and semicore r²SCAN, and η in r²SCAN", "rows": ["0 (5 O) 1.83 2.15 12.3 12.4 12.6 12.8 0.92", "1 (5 O) 1.87 1.99 -7.6 -7.6 -7.8 -8.7 0.85", "2 (4 O) 1.86 1.88 5.4 5.3 5.5 6.1 0.89", "3 (4 O) 1.82 1.87 18.5 18.4 19.0 20.2 0.44", "4 (5 O) 1.81 2.04 -26.9 -27.3 -27.9 -28.9 0.53", "5 (5 O) 1.85 2.02 -12.5 -12.6 -12.9 -13.4 0.52", "6 (5 O) 1.86 2.24 10.3 10.5 10.7 11.5 0.58", "7 (4 O) 1.82 1.87 -16.1 -16.1 -16.6 -17.6 0.81", "8 (5 O) 1.85 1.97 -5.3 -5.3 -5.6 -5.0 0.52", "9 (4 O) 1.81 1.93 -19.7 -19.8 -20.6 -21.9 0.97", "10 (5 O) 1.87 2.12 -18.2 -18.4 -19.0 -19.4 0.53", "11 (4 O) 1.83 1.89 18.1 18.4 18.8 19.8 0.20", "12 (4 O) 1.85 1.90 15.6 15.5 15.9 17.4 0.38", "13 (4 O) 1.81 1.85 17.9 17.8 18.4 19.8 0.58", "14 (4 O) 1.82 1.97 24.1 24.2 25.1 25.8 0.74", "15 (5 O) 1.78 2.06 -12.2 -12.2 -12.9 -13.0 0.14", "16 (5 O) 1.85 2.15 -10.9 -11.0 -11.3 -11.8 0.67", "17 (4 O) 1.82 1.91 12.6 12.6 12.9 13.9 0.32", "18 (5 O) 1.85 2.15 -21.2 -21.4 -21.8 -22.9 0.79", "19 (5 O) 1.83 2.02 -16.5 -16.7 -17.1 -18.1 0.37", "20 (5 O) 1.87 2.01 20.0 20.0 20.6 21.7 0.23", "21 (5 O) 1.89 1.99 14.0 13.9 14.3 15.4 0.24", "22 (5 O) 1.92 1.99 -13.7 -13.7 -14.1 -14.9 0.69", "23 (5 O) 1.92 2.06 11.9 11.9 12.1 13.3 0.90", "24 (5 O) 1.85 2.02 -15.4 -15.5 -16.0 -16.7 0.17", "25 (4 O) 1.82 1.90 -8.7 -8.9 -9.1 -9.3 0.91", "26 (5 O) 1.88 1.99 6.7 6.7 7.0 7.1 0.72", "27 (5 O) 1.90 1.97 17.3 17.3 17.7 18.4 0.63", "28 (4 O) 1.85 1.87 10.0 10.0 10.3 11.0 0.65", "29 (4 O) 1.83 1.89 11.7 11.6 12.2 12.7 0.87", "30 (5 O) 1.85 2.13 -17.5 -17.7 -18.2 -19.1 0.52", "31 (5 O) 1.83 2.28 -15.1 -15.3 -15.7 -16.6 0.80", "32 (4 O) 1.86 1.91 8.1 8.3 8.3 9.1 0.41", "33 (5 O) 1.91 1.99 16.5 16.4 17.0 17.6 0.17", "34 (6 O) 1.89 2.23 17.2 17.5 17.6 18.3 0.78", "35 (4 O) 1.79 1.97 35.0 34.9 36.2 37.5 0.18", "36 (4 O) 1.80 1.91 -26.0 -26.2 -26.8 -28.7 0.42", "37 (5 O) 1.82 2.10 14.8 15.1 15.3 15.1 0.55", "38 (5 O) 1.92 1.99 -13.2 -13.3 -13.5 -13.7 0.88", "39 (5 O) 1.83 2.15 -21.3 -21.5 -22.1 -23.2 0.66", "40 (5 O) 1.85 1.98 -6.4 -6.4 -6.6 -6.9 0.58", "41 (5 O) 1.87 2.01 22.7 22.9 23.4 24.8 0.61", "42 (4 O) 1.83 1.91 16.1 16.2 16.6 17.2 0.43", "43 (6 O) 1.89 2.17 -11.7 -11.9 -12.1 -11.9 0.49", "44 (4 O) 1.82 1.87 -13.5 -13.3 -13.7 -14.9 0.52", "45 (5 O) 1.83 2.11 13.4 13.4 13.8 14.0 0.83", "46 (5 O) 1.85 2.02 -10.1 -10.0 -10.4 -10.0 0.20", "47 (5 O) 1.83 2.22 15.4 15.7 15.9 16.0 0.12", "48 (6 O) 1.90 2.24 -13.6 -13.8 -14.0 -14.7 0.77", "49 (4 O) 1.81 1.93 22.4 22.4 23.2 24.4 0.61", "50 (5 O) 1.87 2.06 10.0 10.0 10.2 11.6 0.80", "51 (4 O) 1.83 1.90 -18.1 -18.2 -19.0 -20.1 0.33", "52 (4 O) 1.79 1.88 37.2 37.1 38.4 40.5 0.42", "53 (4 O) 1.80 1.86 11.2 11.3 11.6 12.5 0.52", "54 (6 O) 1.91 2.25 17.2 17.2 17.6 18.3 0.55", "55 (5 O) 1.91 1.93 14.8 14.9 15.2 16.6 0.80", "56 (4 O) 1.80 1.85 19.5 19.5 20.3 21.2 0.85", "57 (4 O) 1.79 1.89 14.1 14.0 14.7 -14.9 0.98", "58 (4 O) 1.85 1.88 -11.5 -11.4 -11.7 -12.1 0.61", "59 (4 O) 1.78 1.88 22.3 22.4 23.4 23.8 0.27", "60 (5 O) 1.86 2.06 7.0 7.0 7.2 7.6 0.31", "61 (5 O) 1.88 1.97 20.8 20.9 21.4 22.0 0.46", "62 (4 O) 1.81 1.90 26.8 26.7 27.6 28.8 0.20", "63 (4 O) 1.78 1.95 24.4 24.4 25.1 26.4 0.38", "64 (6 O) 1.93 2.24 -10.2 -10.2 -10.4 -10.7 0.70", "65 (5 O) 1.84 2.24 24.8 24.9 25.3 26.6 0.17", "66 (5 O) 1.90 1.97 16.2 16.1 16.5 17.7 0.51", "67 (4 O) 1.80 1.93 19.6 19.6 20.2 21.3 0.86", "68 (4 O) 1.82 1.94 23.0 23.1 23.7 24.6 0.80", "69 (4 O) 1.83 1.85 12.8 12.9 13.3 13.7 0.53", "70 (4 O) 1.82 1.91 22.0 22.1 22.9 24.2 0.71", "71 (4 O) 1.85 1.90 17.0 17.0 17.4 18.7 0.91"], "mean_size_of_C_Q_MHz": {"all": {"r²SCAN": 16.1, "LAK": 16.2, "HSE06": 16.7, "semicore r²SCAN": 17.4}, "the 32 with 4 O": {"r²SCAN": 18.1, "LAK": 18.1, "HSE06": 18.7, "semicore r²SCAN": 19.7}, "the 35 with 5 O": {"r²SCAN": 14.6, "LAK": 14.7, "HSE06": 15.1, "semicore r²SCAN": 15.8}, "the 5 with 6 O": {"r²SCAN": 14.0, "LAK": 14.1, "HSE06": 14.3, "semicore r²SCAN": 14.8}}}, "¹⁷O": {"columns": "the atom (and its neighbours), its shortest and longest bonds in Å, C_Q in MHz in r²SCAN, LAK, HSE06 and semicore r²SCAN, and η in r²SCAN", "rows": ["72 (Ga2) 1.80 1.81 -6.71 -6.35 -6.94 -6.75 0.72", "73 (Ga3) 1.92 2.03 3.36 3.16 3.49 3.37 0.45", "74 (Ga3) 1.86 1.94 5.70 5.35 5.88 5.72 0.34", "75 (Ga3) 1.87 1.92 5.84 5.53 6.00 5.86 0.20", "76 (Ga2) 1.78 1.78 4.85 4.54 5.02 4.87 0.78", "77 (Ga3) 1.87 1.97 3.31 3.09 3.42 3.32 0.85", "78 (Ga4) 1.98 2.15 2.65 2.43 2.78 2.65 0.92", "79 (Ga3) 1.83 1.93 5.94 5.68 6.06 5.96 0.44", "80 (Ga3) 1.82 1.90 5.22 4.80 5.45 5.24 0.25", "81 (Ga3) 1.81 1.88 5.11 4.77 5.31 5.14 0.81", "82 (Ga3) 1.83 1.91 6.19 5.85 6.37 6.22 0.25", "83 (Ga4) 1.82 2.28 2.59 2.44 2.72 2.60 0.85", "84 (Ga3) 1.83 1.92 5.20 4.87 5.40 5.22 0.62", "85 (Ga3) 1.85 1.98 3.88 3.65 4.02 3.90 0.77", "86 (Ga3) 1.79 1.93 4.39 3.91 4.68 4.41 0.72", "87 (Ga3) 1.88 1.92 5.43 5.02 5.65 5.46 0.68", "88 (Ga3) 1.90 1.93 5.79 5.51 5.88 5.81 0.48", "89 (Ga4) 1.90 2.01 -0.74 -0.70 -0.75 -0.74 0.80", "90 (Ga3) 1.82 1.91 5.13 4.78 5.32 5.15 0.71", "91 (Ga3) 1.91 2.02 5.49 5.15 5.62 5.50 0.52", "92 (Ga3) 1.80 1.92 4.93 4.56 5.10 4.95 0.54", "93 (Ga4) 1.97 2.24 2.99 2.78 3.13 2.99 0.62", "94 (Ga3) 1.85 1.93 5.08 4.74 5.28 5.10 0.47", "95 (Ga3) 1.82 1.95 5.81 5.39 6.03 5.83 0.31", "96 (Ga3) 1.87 1.96 5.54 5.23 5.66 5.57 0.54", "97 (Ga3) 1.85 1.92 7.02 6.68 7.17 7.05 0.31", "98 (Ga3) 1.80 1.92 4.31 4.01 4.49 4.32 0.14", "99 (Ga3) 1.83 1.91 5.59 5.17 5.82 5.61 0.38", "100 (Ga3) 1.88 1.92 5.24 4.98 5.37 5.26 0.55", "101 (Ga4) 1.85 2.12 -2.16 -2.08 -2.24 -2.18 0.61", "102 (Ga3) 1.86 1.96 5.19 4.91 5.29 5.21 0.64", "103 (Ga3) 1.83 1.93 6.47 6.07 6.64 6.50 0.35", "104 (Ga3) 1.81 1.97 5.33 4.92 5.53 5.35 0.08", "105 (Ga3) 1.81 2.02 4.61 4.24 4.79 4.61 0.66", "106 (Ga3) 1.83 1.98 5.20 5.04 5.27 5.22 0.32", "107 (Ga3) 1.91 1.95 4.83 4.68 4.94 4.85 0.39", "108 (Ga3) 1.87 1.95 5.57 5.23 5.77 5.59 0.37", "109 (Ga3) 1.87 1.94 5.96 5.60 6.16 5.99 0.20", "110 (Ga4) 1.91 2.23 -2.09 -2.03 -2.14 -2.10 0.81", "111 (Ga3) 1.85 2.02 5.38 4.98 5.57 5.41 0.25", "112 (Ga3) 1.85 2.01 3.81 3.63 -3.90 3.82 1.00", "113 (Ga3) 1.85 2.15 6.47 6.15 6.59 6.49 0.45", "114 (Ga4) 1.83 2.13 -3.24 -3.08 -3.36 -3.25 0.64", "115 (Ga3) 1.78 1.93 5.27 4.87 5.46 5.29 0.51", "116 (Ga3) 1.85 1.89 5.35 4.95 5.58 5.37 0.34", "117 (Ga3) 1.84 1.90 4.25 3.93 4.47 4.27 0.33", "118 (Ga3) 1.82 1.92 5.20 4.80 5.40 5.21 0.65", "119 (Ga4) 1.92 2.24 -2.69 -2.58 -2.76 -2.70 0.64", "120 (Ga4) 1.85 2.15 -1.82 -1.71 -1.93 -1.84 0.28", "121 (Ga3) 1.87 1.97 6.02 5.74 6.14 6.04 0.53", "122 (Ga3) 1.82 1.95 4.39 4.16 4.54 4.41 0.70", "123 (Ga3) 1.82 1.92 4.95 4.66 5.13 4.97 0.70", "124 (Ga3) 1.83 1.89 5.90 5.49 6.09 5.93 0.10", "125 (Ga3) 1.84 2.06 6.27 5.88 6.44 6.29 0.37", "126 (Ga3) 1.85 1.92 5.62 5.28 5.79 5.64 0.39", "127 (Ga4) 1.87 2.24 2.88 2.64 3.04 2.89 0.71", "128 (Ga3) 1.82 1.91 4.89 4.56 5.08 4.90 0.76", "129 (Ga3) 1.89 1.94 5.71 5.31 5.94 5.73 0.32", "130 (Ga3) 1.89 1.95 5.62 5.32 5.74 5.64 0.05", "131 (Ga3) 1.87 1.88 5.65 5.42 5.74 5.68 0.14", "132 (Ga3) 1.85 2.01 4.84 4.57 4.99 4.86 0.50", "133 (Ga3) 1.85 1.88 5.57 5.19 5.77 5.59 0.14", "134 (Ga3) 1.90 1.93 6.45 6.17 6.55 6.48 0.39", "135 (Ga3) 1.87 1.90 5.60 5.23 5.83 5.62 0.14", "136 (Ga3) 1.85 1.95 4.45 4.22 4.61 4.47 0.70", "137 (Ga3) 1.84 1.98 5.11 4.90 5.22 5.12 0.38", "138 (Ga3) 1.83 2.01 5.41 5.04 5.53 5.42 0.87", "139 (Ga3) 1.85 1.99 5.06 4.80 5.19 5.08 0.12", "140 (Ga4) 1.84 2.25 4.39 4.18 4.47 4.40 0.87", "141 (Ga3) 1.86 1.94 5.75 5.40 5.93 5.77 0.77", "142 (Ga3) 1.88 1.91 4.91 4.62 5.07 4.93 0.63", "143 (Ga4) 1.94 2.06 -1.97 -1.89 -2.02 -1.97 0.81", "144 (Ga3) 1.82 2.00 5.92 5.49 6.14 5.94 0.21", "145 (Ga3) 1.85 1.91 5.36 4.96 5.55 5.38 0.36", "146 (Ga3) 1.82 1.87 5.19 4.96 5.30 5.23 0.26", "147 (Ga3) 1.83 1.99 -4.64 -4.43 -4.80 -4.66 0.77", "148 (Ga3) 1.86 1.91 3.98 3.67 4.22 4.00 0.45", "149 (Ga3) 1.83 2.02 5.79 5.36 6.00 5.80 0.39", "150 (Ga3) 1.83 2.11 -3.98 -3.75 -4.14 -4.00 0.52", "151 (Ga3) 1.83 1.99 5.65 5.37 5.76 5.68 0.59", "152 (Ga3) 1.80 1.96 4.98 4.58 5.22 5.01 0.59", "153 (Ga3) 1.82 1.97 6.26 5.88 6.45 6.28 0.23", "154 (Ga3) 1.85 1.96 3.53 3.16 3.76 3.55 0.95", "155 (Ga3) 1.82 1.93 6.43 6.09 6.60 6.46 0.17", "156 (Ga2) 1.79 1.79 4.61 4.39 -4.82 4.63 1.00", "157 (Ga3) 1.80 1.89 4.28 3.93 4.49 4.29 0.47", "158 (Ga3) 1.84 2.01 4.81 4.57 4.90 4.82 0.97", "159 (Ga3) 1.79 2.22 5.74 5.33 5.94 5.76 0.17", "160 (Ga3) 1.81 2.04 4.99 4.61 5.18 5.00 0.73", "161 (Ga3) 1.85 1.87 5.79 5.32 6.03 5.82 0.12", "162 (Ga3) 1.84 2.10 3.78 3.55 3.93 3.80 0.09", "163 (Ga3) 1.88 1.94 5.46 5.14 5.61 5.48 0.52", "164 (Ga3) 1.86 1.91 6.01 5.63 6.22 6.03 0.23", "165 (Ga3) 1.83 1.99 6.96 6.61 7.11 6.98 0.31", "166 (Ga3) 1.86 1.94 5.76 5.45 5.95 5.79 0.32", "167 (Ga3) 1.84 1.97 3.68 3.46 3.82 3.70 0.98", "168 (Ga3) 1.86 1.93 5.90 5.56 6.09 5.93 0.62", "169 (Ga3) 1.81 2.08 5.05 4.82 5.14 5.06 0.33", "170 (Ga3) 1.85 2.00 4.77 4.51 4.87 4.79 0.26", "171 (Ga3) 1.83 1.95 6.82 6.42 7.00 6.85 0.32", "172 (Ga3) 1.87 1.97 5.94 5.62 6.13 5.96 0.32", "173 (Ga3) 1.86 1.97 6.09 5.75 6.23 6.11 0.23", "174 (Ga3) 1.84 1.94 5.34 4.97 5.53 5.35 0.45", "175 (Ga3) 1.85 1.96 5.18 4.82 5.39 5.20 0.17", "176 (Ga3) 1.87 2.15 5.01 4.72 5.16 5.02 0.05", "177 (Ga3) 1.82 1.99 5.05 4.65 5.29 5.07 0.74", "178 (Ga3) 1.88 1.96 5.58 5.31 5.71 5.60 0.53", "179 (Ga3) 1.85 1.94 5.45 5.07 5.66 5.47 0.33"], "mean_size_of_C_Q_MHz": {"all": {"r²SCAN": 4.98, "LAK": 4.68, "HSE06": 5.14, "semicore r²SCAN": 5.0}, "the 3 with 2 metals": {"r²SCAN": 5.39, "LAK": 5.09, "HSE06": 5.59, "semicore r²SCAN": 5.42}, "the 93 with 3 metals": {"r²SCAN": 5.29, "LAK": 4.96, "HSE06": 5.46, "semicore r²SCAN": 5.31}, "the 12 with 4 metals": {"r²SCAN": 2.52, "LAK": 2.38, "HSE06": 2.61, "semicore r²SCAN": 2.53}}}, "run_times": ["r²SCAN ground state, with core levels and field gradients, in VASP (180 atoms): 594 s on 16 vCPUs (AMD EPYC).", "LAK ground state, with core levels and field gradients, in VASP (180 atoms): 1,126 s on 16 vCPUs (AMD EPYC).", "HSE06 ground state, with core levels and field gradients, in VASP (180 atoms): 1,926 s on 16 vCPUs (AMD EPYC).", "semicore r²SCAN ground state, with core levels and field gradients, in VASP (180 atoms): 3,956 s on 16 vCPUs (AMD EPYC)."]}